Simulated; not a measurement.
{"formula": "SrCd(OH)2Cl2", "space_group": "P3m1", "property": "orbital make-up of the electronic states", "method": {"name": "r²SCAN+rVV10, with Löwdin's projections of the states", "program": "our DFT code", "known_error": "In our tests on 61 crystals, our DFT code and VASP agreed within 0.05 eV on a centre and 1 point on a share nine times in ten, but another choice of orbitals often changes a share by 10 to 60% of itself, and typically moves a centre by 0.1 eV, or by 0.3 for an early metal's d and 0.7 for a metal's p."}, "notes": ["Our DFT code projects the states on free atoms' orbitals, made orthogonal by Löwdin's method, and our own script averages over energy, so counts and shares are approximate.", "A shell's centre is the mean energy of the middle 80% of its filled states, over all its element's atoms, and its marks are the means around their 10% and 90% points. Its count includes its share of the bonds, so a formally empty shell has one too.", "What a shell has below the lowest energy that is counted, as in the 2s bands of N, O and F, is left out, so its count can be short.", "In our tests against measurement (in arXiv:1505.05245 and arXiv:2007.11150), r²SCAN put the d states of Zn and Cd 1.6 to 3.2 eV too high.", "Energies are from the valence-band top, and states are counted down to −12 eV, or −17 for Cd 4d. A shell may have gaps between its marks, so its centre is a mean and needn't be a level. Weight in a distant band can pull a mark far out, and the centre too.", "The shares of the highest filled and the lowest empty state are means over any states that are degenerate with them. Those within 0.3 eV can differ, since a flatter band nearby can outweigh that state.", "The empty d shell of Sr is projected on for the shares, and not for the counts.", "The d shell of Sr is wide enough to take in part of the neighbours' states, so its weight in the filled states can be too high.", "The remaining notes are on the crystal's structure and ground state.", "The gap in r²SCAN+rVV10 is typically 20 to 30% too narrow, by our tests."], "caution": "Some of these results are doubtful; see the notes after them.", "structure": {"cell": {"a": 3.91, "c": 9.817}, "sites": [["Sr", "1a", 0, 0, 0], ["Cd", "1b", "1/3", "2/3", 0.4963], ["O", "1c", "2/3", "1/3", 0.0818], ["O", "1c", "2/3", "1/3", 0.5569], ["H", "1c", "2/3", "1/3", 0.1803], ["H", "1c", "2/3", "1/3", 0.6556], ["Cl", "1a", 0, 0, 0.3276], ["Cl", "1b", "1/3", "2/3", 0.8037]], "relaxed_in": "r²SCAN+rVV10", "starting_structure": "a calculated one from the Open Quantum Materials Database"}, "values": {"filled_shells": {"Cd 4d": {"electrons_per_atom": 10.0, "centre_eV": -6.01, "lower_mark_eV": -6.3, "upper_mark_eV": -5.1}, "O 2p": {"electrons_per_atom": 5.2, "centre_eV": -1.91, "lower_mark_eV": -4.8, "upper_mark_eV": -0.2}, "H 1s": {"electrons_per_atom": 0.3, "centre_eV": -4.47, "lower_mark_eV": -5.7, "upper_mark_eV": -3.5}, "Cl 3p": {"electrons_per_atom": 5.7, "centre_eV": -1.27, "lower_mark_eV": -2.5, "upper_mark_eV": -0.3}}, "shares_within_0.3_eV_of_the_valence_band_top_percent": {"O 2p": 47, "Cl 3p": 46, "Cd 4d": 5, "Sr 4d": 1, "the rest": 1}, "shares_within_0.3_eV_of_the_conduction_band_bottom_percent": {"Cl 3p": 9, "H 1s": 3, "O 2p": 2, "Sr 4d": 1, "the rest": 84}, "shares_of_the_highest_filled_state_percent": {"Cl 3p": 50, "O 2p": 45, "Cd 4d": 4, "the rest": 1}, "shares_of_the_lowest_empty_state_percent": {"Cl 3p": 7, "H 1s": 3, "O 2p": 1, "the rest": 88}}, "ground_state": {"method": "r²SCAN+rVV10", "program": "our DFT code", "energy_above_hull_meV_per_atom": 34, "magnetic_order": "none"}, "notes_on_the_results": {"notes": ["The rest of the states lies in shells that aren't named, such as most elements' outer s, or in no orbital, as between the atoms. At the conduction-band bottom it is so large that the named shells are a poor description. Most metals' empty p shells aren't projected on, so their neighbours' counts and shares take in part of that weight."]}, "run_times": {"this_property": ["Our DFT code, r²SCAN+rVV10 single point with density of states, 2 runs (8 atoms, 192 k-points, 1,536-point k-mesh for the density of states): 19 to 21 s each on 16 vCPUs (Intel Xeon).", "Of these, the runs added for the analysis of the shells (methods run: r²SCAN+rVV10) used 5.6 vCPU-minutes.", "Of these, the runs added for the analysis of the band edges (methods run: r²SCAN+rVV10) used 5.1 vCPU-minutes.", "A calculation may also rest on runs that weren't added for it."]}}